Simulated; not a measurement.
{"formula": "SnNb2O6", "space_group": "C2/c", "property": "relaxed structure and ground state", "method": {"name": "B3LYP", "program": "dft", "in_general": "The crystal is relaxed with density functional theory in a plane-wave PAW code, using B3LYP, a hybrid functional that was fitted to molecules, with a fifth of exact exchange, with spin. DFT starts from a learned potential's guess (PET-MAD or PET-OMat) where that lies near the starting structure, and from the starting structure too where the guess goes far. A few collinear magnetic orders are tried wherever a moment survives, and the relaxation keeps the starting symmetry unless such an order lowers it. All this is at 0 K, for perfectly ordered crystals, without zero-point energy, spin–orbit coupling, a Hubbard U or long-range dispersion forces. Here r²SCAN relaxes each crystal first and searches its magnetic orders. B3LYP then relaxes it again on a coarser k-mesh, and its energy is corrected to the usual mesh by the change that r²SCAN shows between the two. In HSE06, where we tested it, that leaves an error of about 2 meV per atom in an insulator, and up to 20 in a metal. Where both functionals give a crystal no moments and a gap of over 0.15 eV, and r²SCAN shows that the coarser mesh displaces its structure, that is corrected in the same way."}, "values": {"volume_Å3_per_atom": 13.47, "density_g_per_cm3": 5.49, "formation_energy_eV_per_atom": -2.606, "band_gap_eV": 3.28, "least_direct_gap_eV": 3.39, "magnetic_order": "none"}, "structure": {"cell": {"a": 17.361, "b": 4.923, "c": 5.678, "beta": 92.09}, "sites": [["Sn", "4e", 0, 0.2212, 0.25], ["Nb", "8f", 0.1708, 0.2431, 0.6733], ["O", "8f", 0.0742, 0.0848, 0.5977], ["O", "8f", 0.1446, 0.4664, 0.9155], ["O", "8f", 0.2192, 0.0537, 0.3532]], "relaxed_in": "B3LYP", "starting_structure": "a measured one from the Crystallography Open Database", "before_relaxation": {"space_group": "C2/c", "cell": {"a": 17.093, "b": 4.877, "c": 5.558, "beta": 90.85}, "sites": [["Sn", "4e", 0, 0.2405, 0.25], ["Nb", "8f", 0.1699, 0.2419, 0.6723], ["O", "8f", 0.0731, 0.0799, 0.5987], ["O", "8f", 0.1426, 0.4581, 0.9308], ["O", "8f", 0.2192, 0.0632, 0.3527]]}}, "measured": ["Measured at an unlisted temperature: a = 17.093 Å, b = 4.877 Å, c = 5.558 Å and β = 90.85° (Ercit and Černý, The Canadian Mineralogist 26, 899, 1988; COD 9004194). The relaxed volume is 4.7% larger. In the measured cell, the relaxed fractional coordinates put every atom within 0.11 Å of its measured place."], "notes_on_the_results": {"notes": ["Relaxed SnNb₂O₆: space group C2/c, 18 atoms in the primitive cell, 13.47 Å³ per atom, 5.49 g/cm³", "Neighbours: Sn has 4 O (2 at 2.18 and 2 at 2.41 Å) [SnO₄, all to one side, with angles of 78, 80, 93 and 148°]. Nb has 6 O at 1.83 to 2.23 Å [NbO₆ octahedron, uneven bonds, angles 77 to 100°]. O1 has 1 Nb at 1.88 Å and 2 Sn at 2.18 and 2.41 Å. O2 has 2 Nb at 1.83 and 2.08 Å (152° apart). O3 has 3 Nb (1 at 1.96, 1 at 2.17 and 1 at 2.23 Å). The shortest Nb–Nb distance is 3.44 Å, Sn–Sn 3.58 Å and Sn–Nb 3.75 Å.", "Formation energy: −2.606 eV per atom, from grey Sn (space group Fd-3m), bcc Nb (space group Im-3m) and O₂ molecules.", "Magnetism: no moments.", "r²SCAN had relaxed the crystal to 13.03 Å³ per atom.", "Band gap (B3LYP): 3.28 eV, indirect, from the zone-boundary point k = (1, 0, 0) to a point near k = (1.01, 0.26, −0.17). The least direct gap is 3.39 eV, at a point near k = (0.97, 0.22, 0.07). On this structure r²SCAN's gap is 2.18 eV, and its least direct gap is 2.28 eV. Here k is in the reciprocal axes of the conventional cell."]}, "run_times": {"this_calculation": ["r²SCAN single point (18 atoms, 36 k-points, spin-polarised): 3 s on one H100 GPU.", "r²SCAN single point, 2 runs (18 atoms): 8 s (25 k-points) and 18 s (196 k-points) on 4 vCPUs (Intel Xeon).", "r²SCAN single point (18 atoms, 196 k-points): 10 s on 16 vCPUs (AMD EPYC).", "r²SCAN relaxation (18 atoms, 36 k-points, 7 steps): 15 s on 4 vCPUs (AMD EPYC 9R45).", "B3LYP relaxation (18 atoms, 25 k-points, 7 steps): 58 s on 16 vCPUs (Intel Xeon).", "r²SCAN single point with band energies (18 atoms, 36 k-points, bands at 94 k-points): 11 s on 16 vCPUs (Intel Xeon).", "r²SCAN single point with band energies (18 atoms, 36 k-points, bands at 30 k-points): 16 s on 4 vCPUs (Intel Xeon).", "B3LYP single point with band energies (18 atoms, 36 k-points, bands at 2 k-points): 26 s on 16 vCPUs (Intel Xeon).", "Together these used 32 vCPU-minutes and 3 s of an H100."]}}